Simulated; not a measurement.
{"formula": "IrPdSb4", "space_group": "P2_1/c", "property": "Mössbauer parameters", "of": {"nucleus": "193Ir"}, "method": {"name": "r²SCAN", "program": "dft", "known_error": "These runs use's own PAW data, which differ from the ground state's."}, "notes": ["Spin–orbit coupling is left out, which can move the gradients at and beside Ir and Sb. In our tests it moved some heavy elements' by next to nothing, and Bi's in Bi₂Se₃ by over half.", "Where the asymmetry is near 1, the signs and Vzz's axis say little."], "structure": {"cell": {"a": 6.465, "b": 6.51, "c": 6.498, "beta": 91.98}, "sites": [["Ir", "2a", 0, 0, 0], ["Pd", "2d", 0.5, 0, 0.5], ["Sb", "4e", 0.1165, 0.1284, 0.6338], ["Sb", "4e", 0.3708, 0.6282, 0.6164]], "relaxed_in": "r²SCAN", "starting_structure": "a calculated one from the Alexandria database"}, "values": {"sites": {"Ir": {"isomer_shift_mm_per_s": -0.28, "quadrupole_splitting_mm_per_s": -1.28, "Vzz_1e21_V_per_m2": -7.5, "asymmetry": 0.84, "Vzz_axis": "at 59° to its shortest bond (to Sb)"}}}, "ground_state": {"method": "r²SCAN", "program": "dft", "energy_above_hull_meV_per_atom": 69, "magnetic_order": "none"}, "notes_on_the_results": {"notes": ["The parameters are for atoms at rest. Velocities are for the γ ray of 73 keV. The splitting has the sign of eQVzz, for the ground level's tabulated quadrupole moment Q of +751 mb (Stone, IAEA, INDC(NDS)-0833, 2021).", "At Ir, a coarser mesh of k-points changes the quadrupole splitting by 0.06 mm/s.", "By Löwdin's projections in the DFT code, Ir's d orbitals hold 8.18 electrons, and dxy + dx²−y² − (dxz + dyz)/2 − dz² is −0.10, with z along the axis of Vzz. These counts move charge from anions to cations, so they compare only between sites with like neighbours, and to about 0.03 electron. A positive imbalance makes Vzz more positive, but uneven p orbitals, which aren't counted, often outweigh it.", "The isomer shift is against Ir metal, from the density at the nucleus by a straight line that is fitted to the measured shifts of 7 sites. So few sites make the known error itself unsure, and five of them are complex ions, which we calculated in salts of our own choice."]}, "run_times": {"this_property": ["r²SCAN single point with electric field gradients (12 atoms, 686 k-points): 81 s on 16 vCPUs (Intel Xeon).", "r²SCAN single point with electric field gradients on a coarser k-mesh as a check (12 atoms, 320 k-points): 2.1 min on 4 vCPUs (Intel Xeon).", "r²SCAN single point (12 atoms, 320 k-points): 26 s on 16 vCPUs (Intel Xeon).", "Together these used 37 vCPU-minutes."]}}